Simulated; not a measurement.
{"formula": "La4Pt7", "space_group": "C222", "property": "optical response and colour of a metal", "method": {"name": "r²SCAN", "program": "dft", "known_error": "In our tests on 21 metals, its reflectance near 633 nm missed the measured one by 4 percentage points in the median, but by 19 to 28 in copper, TiN and AuAl₂, and in an earlier test by 38 in VN."}, "notes": ["The spectrum is that of independent particles, without local fields or spin–orbit coupling. The free electrons' damping isn't calculated, but taken as 0.1 eV. The transitions between bands are smeared by 0.1 eV, and their lifetimes, which would smooth peaks and dips, are left out.", "A reflectance is a flat surface's at normal incidence, and the colour is that of its mirror reflection in daylight. They and ε are means over polarisations. The film is free-standing and has that mean ε, and the sunlight is AM1.5G. The sphere is far smaller than the wavelength, and a value for a range is a mean over photon energy. The dip is the lowest clear local minimum from 390 to 750 nm, and its place is only rough.", "r²SCAN misplaces the f levels of La, so the transitions from or to them are unreliable.", "The lowest plasmon is taken as the first energy at which ε₁ rises through zero with an ε₂ under 2, or under 5 if that zero is sharp. The strongest peak of energy loss can lie far higher. Over 8 eV ε₁ often grazes zero, so the plasmon can be many eV wide, and another zero could have counted. Its energy hasn't been tested against measurement."], "structure": {"cell": {"a": 5.795, "b": 14.642, "c": 5.837}, "sites": [["La", "2a", 0, 0, 0], ["La", "2c", 0.5, 0, 0.5], ["La", "4k", 0.25, 0.25, 0.7196], ["Pt", "2b", 0, 0.5, 0], ["Pt", "4h", 0, 0.0957, 0.5], ["Pt", "8l", 0.1822, 0.3427, 0.1791]], "relaxed_in": "r²SCAN", "starting_structure": "a guess, made by putting other elements into another crystal's structure, and relaxing or resizing it with learned potentials"}, "values": {"unscreened_plasma_energy_of_free_electrons_eV": 2.44, "least_unscreened_plasma_energy_over_polarisations_eV": 2.12, "polarisation_of_plasmon_and_onset": "along b", "lowest_plasmon_eV": 11.71, "interband_onset_eV": null, "reflectance_percent": {"450 nm": 44, "550 nm": 43, "633 nm": 41, "650 nm": 41}, "permittivity_at_633_nm": {"ε1": 6.3, "ε2": 13}, "dip_in_reflectance": {"wavelength_nm": 620, "reflectance_percent": 41}, "interband_ε2": {"0.5 eV": 59, "0.75 eV": 33, "1 eV": 28, "1.25 eV": 20, "1.5 eV": 17, "2 eV": 13, "3 eV": 15, "5 eV": 10}, "colour_CIELAB": {"L*": 71, "a*": -2, "b*": -1, "C*": 2}, "sunlight_absorbed_by_an_opaque_piece_percent": 51, "daylight_through_a_10_nm_film_percent": 30, "width_of_hyperbolic_range_eV": 0.0, "absorption_of_a_small_sphere_in_water_um2_per_um3": {"400 to 700 nm": 12, "700 to 1350 nm": 6.9}, "mean_interband_ε2_from_800_to_2500_nm": 29}, "ground_state": {"method": "r²SCAN", "program": "dft", "energy_above_hull_meV_per_atom": 2, "magnetic_order": "none"}, "notes_on_the_results": {"notes": ["The free electrons' plasma energy is 2.44 eV (2.3 along a, 2.8 along b and 2.1 along c). The plasmon is given for light polarised along b, where the crystal conducts best. That polarisation's ε₁ first rises through zero at 1.05 eV, but with an ε₂ of 26 that is too damped to count as a plasmon. The lowest zero that is sharp, or has little loss, is the plasmon at 11.71 eV.", "For light polarised along b, the ε₂ of the transitions between bands is already over 1 at 0.3 eV, the lowest energy that is looked at, so no onset is given. A clear window, in which it stays under 1 just above the plasmon, is looked for only where the plasmon lies under 5 eV.", "At 633 nm, depending on the polarisation, it reflects 38% along a, 46% along b and 38% along c, a contrast of 8 points.", "The absorption of a small sphere of it in water has no strong, clear peak between 0.5 and 5 eV, but rises to 52 μm² per μm³ by 5 eV. The sphere's plasmon needs ε₁ near −3.5 and a small ε₂.", "From 3.92 eV to 4.51 eV, ε₁ is negative for one polarisation and positive for another, and that is the widest of several such stretches. But to count as hyperbolic it has to be larger in size than ε₂ in both, and no such range is 0.05 eV wide. Within that stretch it comes nearest at 4.41 eV, where ε is −0.77 + 12i along a, −1.2 + 13i along b and 1.2 + 13i along c."]}, "run_times": {"this_property": ["r²SCAN single point with independent-particle optics (11 atoms, 270 k-points, 135-point k-mesh for the optics, 239 bands, k·p interpolation between the k-points): 3.4 min on 4 vCPUs (AMD EPYC)."]}}